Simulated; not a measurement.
{"formula": "Co4IrS8", "space_group": "C2/m", "property": "altermagnetism and spin splitting", "method": {"name": "r²SCAN", "program": "dft", "known_error": "Its classing of a given order agreed with a second analysis for all 137 antiferromagnets in our tests, so it is as sure as the calculated order and structure."}, "notes": ["These values belong to the calculated collinear order, which may well not be the real one, and another order would have others.", "The values leave out spin–orbit coupling.", "The remaining notes are on the crystal's structure and ground state.", "The magnetic orders were compared without spin–orbit coupling, which is strong on Ir, and can change which is lowest.", "r²SCAN can give a metal moments that are too large, or that the real one lacks, and can choose the wrong order."], "caution": "The crystal's structure or ground state is in some doubt; see the notes after the results.", "structure": {"cell": {"a": 10.315, "b": 6.726, "c": 7.707, "beta": 131.34}, "sites": [["Co", "4g", 0, 0.2654, 0], ["Co", "4i", 0.2692, 0, 0.5098], ["Ir", "2c", 0, 0, 0.5], ["S", "4i", 0.0191, 0, 0.8263], ["S", "4i", 0.4625, 0, 0.1616], ["S", "8j", 0.2215, 0.2423, 0.6677]], "relaxed_in": "r²SCAN", "starting_structure": "a calculated one from the Alexandria database"}, "values": {"is_altermagnet": false, "largest_spin_moment_within_a_sphere_μB": 0.34}, "ground_state": {"method": "r²SCAN", "program": "dft", "energy_above_hull_meV_per_atom": 81, "magnetic_order": "antiferromagnetic", "kind_of_order_is_decided_in_this_method": false}, "notes_on_the_results": {"notes": ["In the calculated order, spins are parallel out to 6.16 Å, and opposed in all of the Ir–Ir pairs at 6.69 Å and in none at 6.73 Å. The real crystal's pattern can be another.", "It isn't an altermagnet, since a translation takes one spin's atoms to the other's, which makes the two spins' bands the same at every k-point. None of the orders that were searched is one.", "The remaining notes are on the crystal's structure and ground state.", "The magnetic order is undecided, since the lowest states are too close to rank with confidence.", "The ground state's bands, in r²SCAN, touch or overlap only slightly, and that functional can close a real gap.", "Spin–orbit coupling takes the ground state's density of states at the Fermi level from 0.11 to 0.07 per eV per atom."]}}